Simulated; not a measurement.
{"formula": "Pt2Cu9Au", "space_group": "P4/mmm", "property": "plasma frequency and Fermi velocity", "method": {"name": "r²SCAN", "program": "The DFT code and BoltzTraP2 26.3.1", "known_error": "In our tests on 28 metals, its plasma frequencies missed the measured ones by 13% in the median and were mostly too high, most of all in the magnets Fe and FeSn, at 1.7 and 2.6 times the measured."}, "notes": ["BoltzTraP2 interpolated the bands from 819 irreducible k-points. The sums over the Fermi surface are at 300 K, without spin–orbit coupling. The plasma frequency is Drude's, unscreened. All electrons are taken to have one mean free path λ, which isn't calculated. Correlations that make electrons heavier are left out."], "values": {"plasma_frequency_eV": 6.2, "rms_fermi_velocity_1e5_m_per_s": 8.37, "resistivity_times_mean_free_path_1e-16_ohm_m2": 11.3, "lowest_plasma_frequency_eV": 6.11, "highest_plasma_frequency_eV": 6.25, "resistivity_times_mean_free_path_along_best_axis_1e-16_ohm_m2": 11.1, "resistivity_times_mean_free_path_along_worst_axis_1e-16_ohm_m2": 11.6}, "structure": {"cell": {"a": 3.702, "c": 11.088}, "sites": [["Pt", "2g", 0, 0, 0.3348], ["Cu", "1c", 0.5, 0.5, 0], ["Cu", "2e", 0, 0.5, 0.5], ["Cu", "2h", 0.5, 0.5, 0.3351], ["Cu", "4i", 0, 0.5, 0.1705], ["Au", "1a", 0, 0, 0]], "relaxed_in": "r²SCAN", "starting_structure": "a calculated one from the Alexandria database"}, "ground_state": {"method": "r²SCAN", "program": "dft", "energy_above_hull_meV_per_atom": 0, "magnetic_order": "none"}, "notes_on_the_results": {"notes": ["The plasma frequency is 6.25 eV in the ab plane and 6.11 along c, with a root mean square of 6.20. On their own k-mesh, these sums have 0.27 states per eV and atom at the Fermi level.", "The resistivity times λ is 11.1 × 10⁻¹⁶ Ω m² in the ab plane and 11.6 along c, with a harmonic mean of 11.3."]}, "run_times": {"this_property": ["r²SCAN single point with band energies (12 atoms, 288 k-points, bands at 60 k-points): 25 s on 4 vCPUs (AMD EPYC).", "r²SCAN single point with band energies, 7 runs (12 atoms, 288 k-points): from 11 s (bands at 140 k-points) to 27 s (bands at 320 k-points) on 16 vCPUs (AMD EPYC), summing to 2.5 min.", "BoltzTraP2, band interpolation and Boltzmann transport, 4 runs (12 atoms): from 16 s (10 bands, 140 irreducible k-points) to 20 s (9 bands, 819 irreducible k-points) on 4 vCPUs (Intel Xeon), summing to 70 s.", "Together these used 46 vCPU-minutes."]}}